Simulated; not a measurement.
{"formula": "AgCuHgSiS4", "space_group": "I-4", "property": "point defect", "of": {"defect": "Mn on Cu's site"}, "method": {"name": "r²SCAN supercell at one k-point, searched from several starting structures in PBEsol, corrected for its size, and set against HSE06's band edges", "program": "VASP 6.6.1, with our DFT code for the band edges and the permittivity, and pydefect 0.10.1 for the correction", "known_error": "Twenty-nine levels of Ti to Cu, nearly all in tetrahedral semiconductors, were 0.2 eV from measured ones on average, but both in gaps of over 3.5 eV were 0.8 too high; formation energies were 0.5 eV off for Schottky and Frenkel pairs, nearly all in halides, and a like calculation of neutral oxygen vacancies was 0.8 eV off."}, "notes": ["Charges from +4 to 0 were calculated, in a supercell of 48 atoms whose images lie 10.3 Å apart. There, at one mean-value k-point, away from Γ, VASP relaxed 27 defect structures with PBEsol, and then, with r²SCAN, the best at each charge that the defect held. A relaxation stops, often at its first step in the second functional, once it is predicted to gain under 4 meV more in the first or 8 meV in the second, and that gain is counted. One that runs out of steps may have up to 50 meV left. The size correction (after Kumagai and Oba) uses a static permittivity of 10.4 to 15.5 by axis.", "Where Mn has a partly filled d or f shell, its levels are less sure, since r²SCAN misplaces such a shell.", "Only the nearest neighbours are listed, so longer bonds may be left out.", "The remaining notes are on the crystal's structure and ground state.", "r²SCAN puts Cu's and Ag's filled d levels too high, so such a compound's gap is typically 0.6 to 1.1 eV too narrow, and can close."], "caution": "Some of these results are doubtful; see the notes after them.", "values": {"host_band_gap_eV": 1.46, "stable_charges": [1, 0], "further_charges_may_be_stable": true, "transition_levels": [{"charges": "+1/0", "above_valence_band_eV": null, "below_conduction_band_eV": null}], "formation_energy_with_fermi_level_at_valence_band_top_eV": {"+1": -0.57, "0": null}, "formation_energy_with_fermi_level_in_mid_gap_eV": 0.16, "growth_for_these_energies": {"favours_the_defect": "most", "chemical_potentials_from_elements_at_0_K_eV": {"Mn": -1.76, "Cu": -0.34}, "in_equilibrium_with": ["the phases into which the crystal would decompose, in its place", "elemental Hg", "solid Cu₂HgSiS₄ from the Materials Project", "solid Mn₂SiS₄ from the Materials Project"]}, "unpaired_electrons": {"+1": 5}}, "structure": {"cell": {"a": 5.574, "c": 10.657}, "sites": [["Ag", "2a", 0, 0, 0], ["Cu", "2b", 0, 0, 0.5], ["Hg", "2c", 0, 0.5, 0.25], ["Si", "2d", 0, 0.5, 0.75], ["S", "8g", 0.197, 0.2662, 0.6277]], "relaxed_in": "r²SCAN", "starting_structure": "a calculated one from the Open Quantum Materials Database"}, "ground_state": {"method": "r²SCAN", "program": "our DFT code", "energy_above_hull_meV_per_atom": 7, "magnetic_order": "none"}, "notes_on_the_results": {"notes": ["Aligned by the mean electrostatic potential, HSE06's valence-band top lies 0.65 eV below r²SCAN's, and its conduction-band bottom 0.20 eV above r²SCAN's, whose gap is 0.62 eV with the supercell's settings. These values leave out spin–orbit coupling, which narrows the ground state's gap by 0.03 eV. Unless it is said below, a deep level stays put while those edges move, so its depth changes by that edge's shift.", "The level (+1/0) isn't given: a further electron may well be held like the one before it, but this method can't show how deeply. It isn't known whether the defect can turn negative.", "At a charge of +1, with five unpaired electrons and 96% of the atoms' spin on one Mn, it has 4 S at 2.40 Å, where Cu had 4 S at 2.29 Å.", "These energies put the crystal 7 meV per atom above its competing phases of other formulas, which is within the functional's error, so it is taken as level with them, which narrows the chemical potentials' range or fixes them.", "These further numbers aren't settled. A state at a charge of 0 isn't counted, since some of the charge is in a band. If it is counted, then by r²SCAN's own states, at +4, +3, +2, +1 and 0, (+1/0) lies 2.52 eV inside the conduction band. A level so far inside a band says little of the defect, since one of its two states is then far from the lowest at its charge. A carrier in a wide orbital is counted from its band edge there, and moves with it from r²SCAN to HSE06. The energy of so spread an electron depends on the cell. At its one k-point, the perfect crystal's lowest empty level lies 0.44 eV above the conduction-band bottom. The energy of so spread a hole depends on the cell. At its one k-point, the perfect crystal's highest filled level lies 0.07 eV below the valence-band top.", "These numbers aren't settled, and are only for information. With the Fermi level at the valence-band top, the formation energy came out at 0.88 eV or less at a charge of 0. A bound isn't a run's energy, but that of the next charge with a weakly bound carrier added.", "Elemental Mn is taken as antiferromagnetic, body-centred cubic δ-Mn. That came out below α-Mn, the real form at room temperature, in the collinear magnetic orders that we calculated. With the Fermi level less than 0.57 eV above the valence-band top its energy is below zero, so it would form until it had pushed the Fermi level back."]}, "run_times": {"this_property": ["Our DFT code, r²SCAN single point (8 atoms, 4×4×4 k-mesh): 6 s on 4 vCPUs (AMD EPYC).", "Our DFT code, HSE06 single point with band energies (8 atoms, 5×5×5 k-mesh, bands at 2 k-points): 60 s on 16 vCPUs (AMD EPYC).", "Our DFT code, r²SCAN single point with band energies (8 atoms, 128 k-points, bands at 4 k-points): 11 s on 4 vCPUs (AMD EPYC).", "Our DFT code, r²SCAN DFPT Γ-point phonons, permittivity and Born charges with their ground state (8 atoms, 245 k-points, 980-point k-mesh for the density and further k-points of its own for the field's response): 62 s on 16 vCPUs (AMD EPYC).", "pydefect, finite-size charge corrections, 27 runs: 2 to 3 s each on 4 vCPUs, summing to 62 s.", "Its runs, timed or not, include those on the perfect crystal, and any on an element, but not those behind its hull of competing phases."]}}